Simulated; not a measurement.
{"material": "amorphous SiO₂/largely crystalline HfO₂ with an oxide layer of 50% Al and 50% Be, at 3.6×10¹⁴ cations/cm²", "family": "thinner and thicker dipole layers between amorphous silica and largely crystalline hafnia", "design": {"dopant": "Be", "codopant": "Al", "share": 50, "cations": 4}, "added_cations_1e14_per_cm2": {"Al": 1.81, "Be": 1.81}, "method": "Learned potentials made this structure. NEP89 quenched the two films, and PET-MAD relaxed them, and then, with every mass set to 25 u, melted the middle of the stack at 5000 K, held it at 3200 K for 4.5 ps, cooled it to 1400 K in 9 ps and then to 100 K, and relaxed it. r²SCAN at 500 eV (PAW, Γ point, dipole correction) then relaxed it for up to 12 steps, towards 0.12 eV/Å. Atoms tagged 0 stayed where the potentials put them, and those tagged 2 moved as one body. The undoped stacks' and crystalline oxides' values were calculated beforehand in the DFT code, with the same PAW files. A threshold shift is the vacuum step of a blank, which is the same stack with a layer of HfO₂, less this stack's. The blank's layer has as many cations as this one. What HSE06 adds to the blank is taken from a blank with eight. No cell was tested for whether bonds still join the silica to the hafnia.", "check_against_measurements": "At this dose the method failed its check. With La, Al and Y, mean shifts from the blank were 0.165 V off, where predicting no shift gives 0.166, though the three came out in the measured order. From the stack with no layer, which wasn't the check's zero, they were 0.05 V off. The measured values were interpolated or scaled from other doses, and the other elements and quantities are unchecked at this one. Measured with Al alone, in other stacks: +40 mV for each 10¹⁴/cm² (Suarez-Segovia et al., IEEE Electron Device Letters), and +0.12 V for 0.56 nm of its oxide (Zheng et al., IEEE Transactions on Electron Devices, 2022). No measured shift was compared for Be.", "limits": "There is no silicon channel, gate metal or fixed charge, and the layer was put at the interface by hand. The potentials have no explicit long-range electrostatics. PET-MAD's energies favour large dipoles more than r²SCAN's do, so it probably exaggerates differences between layers. The slab's free faces can set its gap. The melt's height is fixed by an assumed volume for each oxide, which the added thickness mostly repeats.", "note": "This is one small glass. Its step scatters from glass to glass by 0.6 to 1.2 V, depending on the layer, so only the mean of many is a prediction. A state's shares are as the DFT code divides it among the atoms, and another division would give other shares.", "zero_of_the_shifts": "The blank only adds HfO₂ to HfO₂, which should shift nothing, yet its vacuum step lies 0.21 ± 0.05 V from that of the stack with no layer, for an unknown cause. So the zero of these shifts is unsure by about that much, and those from the blank were mostly more negative than the measured ones.", "threshold_shift_of_all_cells_V": {"mean": 0.135, "standard_error": 0.071, "cells": 126, "mean_from_the_stack_with_no_layer": 0.341}, "r2SCAN": {"vacuum_step_hafnia_less_silica_eV": -3.007, "slab_gap_eV": 3.054, "highest_filled_state_shares": {"O": 0.95, "Si": 0.04, "Hf": 0.0, "Al": 0.0, "Be": 0.01}, "lowest_empty_state_shares": {"O": 0.4, "Si": 0.0, "Hf": 0.6, "Al": 0.0, "Be": 0.0}, "threshold_shift_V": 1.392, "largest_force_left_eV_per_angstrom": 0.07, "dopants": {"Al": {"effective_coordination_number": 4.77, "oxygen_bond_angstrom": 1.879, "share_of_its_oxygens_on_Si": 0.4, "share_of_its_oxygens_on_Hf": 0.6}, "Be": {"effective_coordination_number": 2.98, "oxygen_bond_angstrom": 1.581, "share_of_its_oxygens_on_Si": 0.5, "share_of_its_oxygens_on_Hf": 0.5}}, "Si_O_Si_bridges": 44, "oxygens_on_one_Si": 9, "O_O_bonds": 0}, "structure_from_the_learned_potentials": {"cell_angstrom": [10.5, 10.5, 27.0], "elements": "O O Si O O O O Si O O O Si O O O Si O Si Si O O O O O O O Si O Si Si O O O Si O O Si O Si O Si O O O O Si O O Si O Si O O O O Si O O Si O O Si Si O O Si Si O Si Si O O O O Hf O O O O O O O O O Hf Hf O Hf Hf O O Hf O Hf O O O Hf O Hf Hf O O O O O O Hf Hf O O O Hf Hf O O Hf O Hf O O Hf O O O Hf O O O O Hf Hf O Hf O O O Hf O O O O Hf Hf Al O Be Be O O Al O O", "tags": "100010011000011001001011001001101010111110011001111100111000010011110011221211122212221211122112112121212221221112121211222212211112221121112121111111111", "positions_angstrom": [[6.61, 8.995, 9.793], [10.329, 9.98, 5.342], [3.38, 1.358, 6.045], [6.757, 5.049, 8.239], [0.958, 9.339, 9.626], [6.169, 8.656, 5.542], [4.841, 9.188, 7.724], [4.026, 7.319, 10.759], [7.009, 2.166, 11.703], [3.032, 5.545, 5.117], [8.821, 7.913, 5.418], [7.364, 7.682, 6.085], [7.902, 3.769, 6.27], [8.856, 7.434, 9.921], [3.198, 1.736, 10.263], [0.332, 0.782, 6.16], [10.494, 8.426, 7.45], [4.239, 2.001, 9.054], [10.331, 9.633, 8.539], [9.469, 2.91, 8.266], [8.383, 4.096, 10.1], [4.723, 3.605, 8.866], [6.145, 4.572, 10.933], [5.347, 0.773, 9.275], [10.488, 4.592, 6.562], [1.016, 7.548, 5.151], [9.905, 3.75, 9.631], [3.54, 8.05, 5.779], [9.413, 3.357, 6.705], [7.436, 3.64, 11.355], [9.931, 5.235, 14.058], [0.295, 0.471, 7.764], [10.414, 3.374, 11.167], [10.304, 8.426, 5.82], [1.242, 4.277, 13.047], [1.853, 0.997, 5.724], [1.522, 8.783, 11.028], [10.146, 5.91, 11.583], [3.216, 0.889, 11.693], [4.581, 7.378, 15.911], [7.689, 8.814, 13.344], [9.912, 2.078, 5.838], [6.963, 6.157, 5.782], [4.614, 6.204, 9.67], [0.655, 4.676, 9.017], [3.625, 4.202, 5.883], [1.872, 6.428, 7.282], [2.389, 7.389, 10.915], [7.929, 8.462, 9.089], [4.222, 8.837, 10.173], [5.583, 4.886, 9.432], [4.855, 10.067, 16.087], [3.558, 1.579, 7.652], [3.666, 2.724, 5.193], [2.143, 1.741, 12.577], [5.242, 9.641, 9.224], [4.707, 0.763, 12.218], [4.324, 0.111, 5.578], [2.386, 6.914, 5.798], [5.187, 4.408, 6.25], [7.48, 7.823, 7.685], [9.448, 7.346, 11.44], [4.714, 9.126, 6.123], [2.556, 3.998, 7.106], [0.13, 8.404, 11.81], [10.113, 4.51, 12.402], [1.709, 2.794, 13.653], [2.386, 9.964, 11.688], [6.7, 4.818, 6.627], [1.29, 4.928, 7.518], [0.39, 2.413, 14.561], [8.811, 9.816, 8.965], [6.346, 5.832, 21.819], [1.096, 8.586, 20.058], [2.943, 3.604, 16.486], [1.088, 5.858, 19.867], [2.936, 5.954, 14.244], [8.071, 9.35, 16.517], [6.317, 5.001, 14.54], [4.6, 8.588, 20.047], [4.598, 0.613, 19.862], [6.346, 0.582, 21.814], [8.356, 4.254, 12.673], [2.843, 5.834, 21.813], [9.848, 9.706, 20.356], [8.094, 1.869, 21.451], [2.769, 4.899, 18.196], [8.095, 7.118, 21.449], [0.918, 0.538, 17.755], [1.567, 2.324, 17.213], [9.816, 7.282, 17.839], [4.596, 1.871, 21.445], [4.594, 3.337, 20.056], [4.782, 0.635, 17.676], [6.67, 4.543, 18.054], [9.846, 8.271, 21.883], [6.493, 8.097, 14.301], [8.102, 0.39, 17.771], [6.344, 8.273, 21.87], [4.374, 6.36, 17.7], [4.596, 7.123, 21.44], [7.148, 10.158, 12.736], [6.344, 3.023, 21.88], [8.229, 3.759, 15.693], [1.092, 3.334, 20.056], [9.843, 5.829, 21.819], [8.102, 8.583, 20.058], [9.827, 8.325, 15.896], [9.841, 4.453, 20.349], [9.842, 3.021, 21.876], [8.336, 6.513, 15.778], [9.831, 4.664, 18.008], [8.139, 6.099, 17.73], [2.842, 4.454, 20.349], [9.844, 9.926, 18.354], [2.849, 8.273, 21.87], [4.809, 6.399, 14.087], [9.849, 0.581, 21.828], [10.132, 3.236, 16.183], [2.608, 7.451, 17.715], [2.843, 3.022, 21.876], [2.849, 9.706, 20.345], [8.101, 0.607, 19.871], [4.597, 5.858, 19.863], [1.082, 9.486, 16.445], [1.094, 1.87, 21.448], [2.85, 0.582, 21.812], [2.97, 3.074, 14.618], [4.586, 4.876, 16.388], [6.327, 7.171, 17.779], [6.245, 3.602, 16.386], [6.346, 4.454, 20.35], [8.092, 3.33, 20.056], [1.093, 7.12, 21.447], [6.767, 1.726, 17.105], [9.641, 1.564, 17.115], [8.093, 5.857, 19.867], [0.966, 6.093, 17.63], [6.296, 9.894, 18.272], [2.876, 10.123, 18.105], [1.091, 0.611, 19.867], [4.485, 2.458, 17.0], [6.352, 9.706, 20.345], [6.167, 8.61, 16.22], [1.219, 5.646, 14.473], [4.691, 7.021, 12.213], [6.276, 0.854, 12.191], [2.345, 8.883, 17.179], [8.132, 7.556, 12.369], [9.088, 8.933, 14.221], [8.141, 5.144, 14.438], [1.17, 4.653, 16.068], [0.763, 6.966, 15.654]]}, "structure_after_r2SCAN": {"cell_angstrom": [10.5, 10.5, 27.0], "elements": "O O Si O O O O Si O O O Si O O O Si O Si Si O O O O O O O Si O Si Si O O O Si O O Si O Si O Si O O O O Si O O Si O Si O O O O Si O O Si O O Si Si O O Si Si O Si Si O O O O Hf O O O O O O O O O Hf Hf O Hf Hf O O Hf O Hf O O O Hf O Hf Hf O O O O O O Hf Hf O O O Hf Hf O O Hf O Hf O O Hf O O O Hf O O O O Hf Hf O Hf O O O Hf O O O O Hf Hf Al O Be Be O O Al O O", "tags": "100010011000011001001011001001101010111110011001111100111000010011110011221211122212221211122112112121212221221112121211222212211112221121112121111111111", "positions_angstrom": [[6.551, 9.006, 9.765], [10.329, 9.98, 5.342], [3.38, 1.358, 6.045], [6.757, 5.049, 8.239], [0.926, 9.35, 9.66], [6.169, 8.656, 5.542], [4.841, 9.188, 7.724], [4.025, 7.396, 10.653], [7.017, 2.296, 11.674], [3.032, 5.545, 5.117], [8.821, 7.913, 5.418], [7.364, 7.682, 6.085], [7.902, 3.769, 6.27], [8.755, 7.516, 10.003], [3.17, 1.746, 10.236], [0.332, 0.782, 6.16], [10.494, 8.426, 7.45], [4.229, 2.022, 9.04], [10.331, 9.633, 8.539], [9.469, 2.91, 8.266], [8.41, 4.185, 10.058], [4.723, 3.605, 8.866], [6.155, 4.678, 10.894], [5.36, 0.82, 9.278], [10.488, 4.592, 6.562], [1.016, 7.548, 5.151], [9.912, 3.76, 9.601], [3.54, 8.05, 5.779], [9.413, 3.357, 6.705], [7.454, 3.766, 11.312], [9.997, 5.44, 13.939], [0.295, 0.471, 7.764], [10.402, 3.356, 11.143], [10.304, 8.426, 5.82], [1.31, 4.497, 12.848], [1.853, 0.997, 5.724], [1.536, 8.821, 11.046], [10.192, 5.928, 11.414], [3.216, 0.94, 11.68], [4.54, 7.991, 15.664], [7.736, 8.994, 13.098], [9.912, 2.078, 5.838], [6.963, 6.157, 5.782], [4.578, 6.245, 9.592], [0.67, 4.674, 9.018], [3.625, 4.202, 5.883], [1.872, 6.428, 7.282], [2.402, 7.43, 10.924], [7.883, 8.509, 9.073], [4.129, 8.932, 10.101], [5.56, 4.922, 9.394], [4.888, 10.655, 15.739], [3.558, 1.579, 7.652], [3.666, 2.724, 5.193], [2.206, 1.851, 12.588], [5.214, 9.696, 9.195], [4.73, 0.812, 12.151], [4.324, 0.111, 5.578], [2.386, 6.914, 5.798], [5.187, 4.408, 6.25], [7.48, 7.823, 7.685], [9.484, 7.351, 11.423], [4.714, 9.126, 6.123], [2.556, 3.998, 7.106], [0.158, 8.388, 11.851], [10.157, 4.569, 12.29], [1.787, 3.049, 13.512], [2.353, 10.024, 11.737], [6.7, 4.818, 6.627], [1.29, 4.928, 7.518], [0.446, 2.77, 14.433], [8.8, 9.831, 8.944], [6.37, 6.433, 21.48], [1.12, 9.187, 19.719], [2.982, 4.124, 16.241], [1.112, 6.46, 19.528], [2.936, 6.364, 13.968], [8.089, 9.98, 16.12], [6.409, 5.466, 14.293], [4.624, 9.189, 19.708], [4.622, 1.214, 19.522], [6.37, 1.183, 21.475], [8.397, 4.416, 12.602], [2.868, 6.435, 21.474], [9.873, 10.307, 20.017], [8.118, 2.47, 21.112], [2.838, 5.477, 17.89], [8.119, 7.719, 21.11], [0.923, 1.096, 17.406], [1.581, 2.909, 16.992], [9.821, 7.79, 17.5], [4.62, 2.472, 21.106], [4.619, 3.938, 19.717], [4.799, 1.198, 17.33], [6.538, 5.128, 17.788], [9.87, 8.872, 21.544], [6.496, 8.481, 14.082], [8.124, 0.977, 17.405], [6.368, 8.874, 21.531], [4.444, 6.893, 17.378], [4.62, 7.724, 21.101], [7.211, 10.16, 12.195], [6.368, 3.624, 21.541], [8.263, 4.621, 15.766], [1.116, 3.935, 19.716], [9.867, 6.43, 21.48], [8.126, 9.184, 19.719], [9.862, 8.864, 15.59], [9.865, 5.054, 20.01], [9.866, 3.622, 21.537], [8.443, 7.149, 15.418], [9.933, 5.205, 17.753], [8.208, 6.48, 17.298], [2.866, 5.055, 20.01], [9.853, 10.479, 18.0], [2.873, 8.874, 21.531], [4.812, 6.806, 13.959], [9.873, 1.182, 21.488], [10.173, 3.854, 15.911], [2.642, 8.02, 17.429], [2.867, 3.623, 21.536], [2.873, 10.307, 20.006], [8.125, 1.208, 19.532], [4.621, 6.459, 19.524], [1.128, 10.025, 16.127], [1.118, 2.471, 21.108], [2.874, 1.183, 21.473], [3.059, 3.406, 14.442], [4.585, 5.464, 15.965], [6.412, 7.687, 17.39], [6.255, 4.159, 16.082], [6.37, 5.056, 20.011], [8.116, 3.931, 19.717], [1.117, 7.721, 21.108], [6.784, 2.255, 16.634], [9.656, 2.18, 16.857], [8.117, 6.458, 19.528], [1.028, 6.695, 17.32], [6.316, 10.467, 17.93], [2.911, 10.689, 17.775], [1.115, 1.212, 19.528], [4.535, 3.102, 16.923], [6.376, 10.307, 20.006], [6.193, 9.18, 15.938], [1.242, 6.085, 14.186], [4.819, 7.219, 12.051], [6.287, 0.93, 11.949], [2.401, 9.447, 16.849], [8.255, 7.422, 12.561], [9.114, 9.373, 13.882], [8.191, 5.812, 14.086], [1.25, 5.198, 15.818], [0.774, 7.478, 15.29]]}, "run_times": ["melt and quench of 2 cells with the learned potential PET-MAD, 64 runs (153 atoms): 2,022 to 5,559 s each on 4 vCPUs (AMD EPYC, Intel Xeon).", "r²SCAN relaxation, 128 runs (153 atoms): 87 to 717 s each on 16 vCPUs (AMD EPYC, Intel Xeon).", "HSE06 single point, 4 runs (153 atoms): 352 to 826 s each on 16 vCPUs (AMD EPYC, Intel Xeon)."]}